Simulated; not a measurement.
{"formula": "RaSrGdBiO6", "space_group": "C2/c", "property": "Mössbauer parameters", "of": {"nucleus": "155Gd"}, "method": {"name": "r²SCAN", "program": "dft", "known_error": "In our tests its isomer shifts missed 17 measured ones by 0.02 mm/s on average, of a range of 0.7."}, "notes": ["The parameters are for atoms at rest. Velocities are for the γ ray of 86.5 keV. The coupling is eQVzz, for the ground level's tabulated quadrupole moment Q of +1270 mb (Stone, IAEA, INDC(NDS)-0833, 2021).", "The isomer shift is against a source in SmPd₃, from the density at the nucleus by a straight line that is fitted to the measured shifts of 17 sites. Thirteen of those sites are in closely related silicides, and none is in an oxide. In our tests on three metals, Vzz was 0.4 to 1.6 times the measured one.", "Spin–orbit coupling is left out, which can move the gradients at and beside Gd and Bi. In our tests it moved some heavy elements' by next to nothing, and Bi's in Bi₂Se₃ by over half.", "The gradients are those of the magnetic state, whose order, uneven filling of the orbitals or slight distortion can give a site a gradient or an asymmetry that the structure's symmetry forbids.", "A range runs over a site's atoms, which the magnetic state makes differ.", "The remaining notes are on the crystal's structure and ground state.", "Nearly all the compounds of Ra from which the hull is built are copies of like elements' compounds, so a missing competing phase is likelier than usual.", "The gap in r²SCAN is typically 20 to 30% too narrow, by our tests.", "r²SCAN can choose the wrong magnetic order, or give one to a crystal that really has none."], "caution": "The crystal's structure or ground state is in some doubt; see the notes after the results.", "values": {"sites": {"Gd": {"isomer_shift_mm_per_s": 0.47, "quadrupole_coupling_mm_per_s": -2.23, "Vzz_1e21_V_per_m2": -5.06, "asymmetry": {"from": 0.41, "to": 0.44}, "Vzz_axis": "at 34° to its shortest bond (to O)"}}}, "structure": {"cell": {"a": 8.595, "b": 8.636, "c": 8.617, "beta": 90.08}, "sites": [["Ra", "4e", 0, 0.5087, 0.25], ["Sr", "4e", 0, 0.0122, 0.25], ["Gd", "4c", 0.25, 0.25, 0], ["Bi", "4d", 0.25, 0.25, 0.5], ["O", "8f", 0.0104, 0.2136, 0.546], ["O", "8f", 0.2023, 0.2359, 0.2597], ["O", "8f", 0.2224, 0.4912, 0.4986]], "relaxed_in": "r²SCAN", "starting_structure": "a guess, made by putting other elements into another crystal's structure, with its cell estimated from like compounds, by learned potentials and a fit to DFT's volumes"}, "ground_state": {"method": "r²SCAN", "program": "dft", "energy_above_hull_meV_per_atom": 27, "magnetic_order": "antiferromagnetic", "kind_of_order_is_decided_in_this_method": false}, "notes_on_the_results": {"notes": ["No hyperfine field is given, since in our tests at Eu and Gd its contact part was 3 to 8 times the whole measured field.", "The remaining notes are on the crystal's structure and ground state.", "The crystal's relaxation began in space group P-1 with 20 atoms in the primitive cell, and ended within 0.03 Å of the higher symmetry of space group C2/c.", "The magnetic order is undecided, since the lowest states are too close to rank with confidence.", "The gap depends on the order: in r²SCAN and on the same k-points, another state, with a net moment of 7.0 μB per formula unit, has a gap that is 0.12 eV narrower."]}, "run_times": {"this_property": ["r²SCAN single point with electric field gradients (20 atoms, 108 k-points, spin-polarised): 70 s on 16 vCPUs (Intel Xeon)."]}}